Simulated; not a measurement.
{"formula": "NaZnP", "space_group": "P4/nmm", "property": "point defect", "of": {"defect": "O on P's site"}, "method": {"name": "r²SCAN supercell at one k-point, searched from several starting structures in PBEsol, corrected for its size, and set against HSE06's band edges", "program": "VASP 6.6.1, with our DFT code for the band edges and the permittivity, and pydefect 0.10.1 for the correction"}, "notes": ["Charges from +1 to −1 were calculated, in a supercell of 48 atoms whose images lie 10.6 Å apart. There, at one mean-value k-point, away from Γ, VASP relaxed twelve defect structures with PBEsol, and then, with r²SCAN, the best at each charge that the defect held. A relaxation stops, often at its first step in the second functional, once it is predicted to gain under 4 meV more in the first or 8 meV in the second, and that gain is counted. One that runs out of steps may have up to 50 meV left. The size correction (after Kumagai and Oba) uses a static permittivity of 10.8 to 18.2 by axis.", "O₂ is taken as no richer than at 1000 K and 1 bar, and all else is at 0 K.", "Only the nearest neighbours are listed, so longer bonds may be left out.", "The remaining notes are on the crystal's structure and ground state.", "A real form can lie above another if it is made at high pressure or temperature. DFT can also misrank two forms, as r²SCAN puts rutile above anatase, and hcp Co above bcc.", "The gap in r²SCAN is typically 20 to 30% too narrow, by our tests."], "caution": "The crystal's structure or ground state is in some doubt; see the notes after the results.", "values": {"host_band_gap_eV": 1.77, "stable_charges": [1, -1], "further_charges_may_be_stable": true, "transition_levels": [{"charges": "+1/-1", "above_valence_band_eV": 1.27, "below_conduction_band_eV": 0.5}], "formation_energy_with_fermi_level_at_valence_band_top_eV": {"+1": 1.33, "0": 2.69, "-1": 3.86}, "formation_energy_with_fermi_level_in_mid_gap_eV": 2.21, "growth_for_these_energies": {"favours_the_defect": "most", "chemical_potentials_from_elements_at_0_K_eV": {"O": -4.24, "P": -1.26}, "in_equilibrium_with": ["solid NaZn₁₃ from the Materials Project", "solid Na₃PO₄ from the Materials Project", "solid Na₁₁Zn₂P₅ (structure by analogy)"]}, "capture_of_a_carrier": {"charge_before": -1, "captures": "hole", "zero_phonon_line_eV": 1.17, "relaxation_energy_eV": 0.38, "mean_phonon_energy_meV": 28, "huang_rhys_factor": 13.5, "classical_barrier_to_nonradiative_capture_eV": 0.4, "emission_peak_if_radiative_eV": 0.79, "emission_width_at_300_K_eV": 0.35}}, "structure": {"origin_choice": 2, "cell": {"a": 4.03, "c": 6.864}, "sites": [["Na", "2c", 0.25, 0.25, 0.3552], ["Zn", "2a", 0.75, 0.25, 0], ["P", "2c", 0.25, 0.25, 0.7886]], "relaxed_in": "r²SCAN", "starting_structure": "a calculated one from the Materials Project"}, "ground_state": {"method": "r²SCAN", "program": "our DFT code", "energy_above_hull_meV_per_atom": 21, "magnetic_order": "none"}, "notes_on_the_results": {"notes": ["Aligned by the mean electrostatic potential, HSE06's valence-band top lies 0.28 eV below r²SCAN's, and its conduction-band bottom 0.27 eV above r²SCAN's, whose gap is 1.21 eV with the supercell's settings. Unless it is said below, a deep level stays put while those edges move, so its depth changes by that edge's shift.", "The level (+1/−1) takes more than one electron at once, but there the charge 0 lies 0.10 eV higher, so near that a negative U isn't shown.", "At a charge of +1, it has 4 Zn at 2.17 Å, where P had 4 Zn at 2.48 Å and 5 Na at 2.97 to 3.02 Å (of which 5 Na are now 3.29 to 3.66 Å away), and lies 0.6 Å off the site. At a charge of −1, it has 2 Zn at 2.02 Å and 3 Na at 2.19 to 2.65 Å, where P had 4 Zn at 2.48 Å and 5 Na at 2.97 to 3.02 Å (of which 2 Na are now 3.42 to 4.00 Å away and 2 Zn are now 3.19 to 3.31 Å away), and lies 1.1 Å off the site.", "At a charge of −1 the defect can capture a hole from the valence-band top, which frees 1.17 eV. The atoms then move, by 2.5 amu^½ Å in mass-weighted distance, and give 0.38 eV to phonons, so the emission peaks at 0.79 eV. Of that relaxation, 0.11 eV is the correction for the cell's size, mostly for the ions' polarisation beyond it. The motion and its forces are only those within the cell. By the forces that set off that motion, the phonons' mean energy is 28 meV, and so the Huang–Rhys factor is 13. That makes the band 0.25 eV wide at half its height in the cold, and 0.35 eV at 300 K. The two states' parabolas cross 0.40 eV up, which is the classical barrier to capture without light. Any error in HSE06's gap passes into these energies. This capture is at the level (0/−1), 1.17 eV above the valence-band top and 0.60 eV below the conduction-band bottom. That isn't among the levels above, since the state at a charge of 0 misses being stable by 0.10 eV where it comes nearest. In that state, with one unpaired electron and 68% of the atoms' spin on one O, two Zn and one P, it has 2 Zn at 2.04 Å and 3 Na at 2.27 to 2.74 Å, where P had 4 Zn at 2.48 Å and 5 Na at 2.97 to 3.02 Å (of which 2 Na are now 3.29 to 3.88 Å away and 2 Zn are now 3.11 to 3.21 Å away), and lies 0.9 Å off the site. Stiff modes rule the phonons' mean energy, so the Huang–Rhys factor is a lower bound. In our tests in GaN, this method's emission peaks were 0.15 to 0.9 eV too low.", "The remaining notes are on the crystal's structure and ground state.", "The crystal lies 21 meV per atom above another structure of this formula, one built by analogy with a form of KZnP, in space group P6_3/mmc."], "on_the_method": {"known_error": "Twenty donors' levels were 0.15 eV from measured ones on average, but the seven deeper than 0.1 eV were 0.4 off and the worst 1.4; formation energies were 0.5 eV off for Schottky and Frenkel pairs, nearly all in halides, and a like calculation of neutral oxygen vacancies was 0.8 eV off."}}, "run_times": {"this_property": ["Our DFT code, r²SCAN single point (6 atoms, 96 k-points): 4 s on 4 vCPUs (AMD EPYC).", "Our DFT code, HSE06 single point with band energies (6 atoms, 128 k-points, bands at 3 k-points): 28 s on 16 vCPUs (AMD EPYC).", "Our DFT code, r²SCAN single point with band energies (6 atoms, 245 k-points, bands at 4 k-points): 4 s on 4 vCPUs (AMD EPYC).", "Our DFT code, r²SCAN DFPT Γ-point phonons, permittivity and Born charges with their ground state (6 atoms, 192 k-points, 1,352-point k-mesh for the density and further k-points of its own for the field's response): 36 s on 16 vCPUs (Intel Xeon).", "pydefect, finite-size charge corrections, 12 runs: 2 to 3 s each on 4 vCPUs (AMD EPYC), summing to 31 s.", "Its runs, timed or not, include those on the perfect crystal, and any on an element, but not those behind its hull of competing phases."]}}